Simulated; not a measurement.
{"formula": "Zr4PdN2", "space_group": "Cmcm", "property": "orbital make-up of the electronic states", "method": {"name": "r²SCAN, with Löwdin's projections of the states", "program": "our DFT code", "known_error": "In our tests on 61 crystals, our DFT code and VASP agreed within 0.05 eV on a centre and 1 point on a share nine times in ten, but another choice of orbitals often changes a share by 10 to 60% of itself, and typically moves a centre by 0.1 eV, or by 0.3 for an early metal's d and 0.7 for a metal's p."}, "notes": ["Our DFT code projects the states on free atoms' orbitals, made orthogonal by Löwdin's method, and our own script averages over energy, so counts and shares are approximate.", "A shell's centre is the mean energy of the middle 80% of its filled states, over all its element's atoms, and its marks are the means around their 10% and 90% points. Its count includes its share of the bonds, so a formally empty shell has one too.", "What a shell has below the lowest energy that is counted, as in the 2s bands of N, O and F, is left out, so its count can be short.", "Energies are from the Fermi level, and states are counted down to −12 eV. A shell may have gaps between its marks, so its centre is a mean and needn't be a level. Weight in a distant band can pull a mark far out, and the centre too.", "Densities of states are of both spins, and are converged to about 5%, except beside narrow peaks and in dips. Those at the Fermi level are averaged over about 0.1 eV, so beside a steep edge they take in its tail.", "The rest of the states lies in shells that aren't named, such as most elements' outer s, or in no orbital, as between the atoms. Most metals' empty p shells aren't projected on, so their neighbours' counts and shares take in part of that weight."], "structure": {"cell": {"a": 3.333, "b": 11.153, "c": 11.839}, "sites": [["Zr", "4a", 0, 0, 0], ["Zr", "4c", 0, 0.4244, 0.25], ["Zr", "8f", 0, 0.2626, 0.6064], ["Pd", "4c", 0, 0.1123, 0.25], ["N", "8f", 0, 0.3668, 0.0606]], "relaxed_in": "r²SCAN", "starting_structure": "a calculated one from the Alexandria database"}, "values": {"filled_shells": {"Zr 4d": {"electrons_per_atom": 2.7, "centre_eV": -2.52, "lower_mark_eV": -5.4, "upper_mark_eV": -0.4}, "Pd 4d": {"electrons_per_atom": 9.1, "centre_eV": -3.95, "lower_mark_eV": -4.7, "upper_mark_eV": -2.9}, "N 2p": {"electrons_per_atom": 4.1, "centre_eV": -4.78, "lower_mark_eV": -5.9, "upper_mark_eV": -3.3}}, "states_at_the_fermi_level_per_eV_per_atom": 0.56, "mean_states_per_eV_per_atom_in_ranges_from_the_fermi_level": {"−1.5 to 0 eV": 0.64, "−0.3 to 0 eV": 0.51, "0 to 0.3 eV": 0.54, "0 to 1.5 eV": 0.44}, "shares_at_the_fermi_level_percent": {"Zr 4d": 75, "Pd 4d": 9, "N 2p": 5, "the rest": 10}, "states_at_the_fermi_level_per_eV_per_atom_of_its_element": {"Zr 4d": 0.74, "Pd 4d": 0.37, "N 2p": 0.1}}, "ground_state": {"method": "r²SCAN", "program": "our DFT code", "energy_above_hull_meV_per_atom": 26, "magnetic_order": "none"}, "notes_on_the_results": {"notes": ["Within 1.5 eV of the Fermi level the density of states, per eV and atom and averaged over about 0.1 eV, is highest (0.90) at −1.10 eV. It stays above half of that from −1.68 to +0.28 eV, which reaches beyond those 1.5 eV. Within 1.5 eV of the Fermi level it is lowest (0.29) at +0.45 eV."]}, "run_times": {"this_property": ["Our DFT code, r²SCAN single point with density of states (14 atoms, 363 k-points, 2,646-point k-mesh for the density of states): 41 s on 16 vCPUs (AMD EPYC)."]}}